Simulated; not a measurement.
{"property": "core-level binding energies and their shifts (XPS)", "surface": "bare amorphous Al₂O₃", "species": "H2O (water), adsorbed whole. Its O is bonded to 1 Al of the surface. It donates 1 hydrogen bond.", "series": ["Core levels after adsorption of the hydrides of C, N, O and F on bare amorphous Al₂O₃, changing the element", "Core levels after adsorption of water and the alcohols, ROH, on bare amorphous Al₂O₃, changing the group R", "Core levels after adsorption of OHx on bare amorphous Al₂O₃, changing the number of H", "Core levels after adsorption of oxidants on bare amorphous Al₂O₃, changing the oxidant", "Core levels after adsorption of H2O on bare Al₂O₃, changing its form and face", "Core levels after adsorption of H2O on amorphous Al₂O₃, changing how the surface is ended"], "slab": "The slab was cut from a glass that the learned potential PET-MAD-S 1.6 quenched from the melt, and that r²SCAN+rVV10 relaxed to zero stress. Its lower part is held, and carries three split water molecules. That potential placed the water, and annealed the slab, and r²SCAN+rVV10 then chose among several forms. Here its cell has 36 Al, 58 O and 8 H in all, on 1.11 nm², which makes 0.90 of the added species per nm². This is one patch of 1.1 nm² of one glass, whose sites differ from each other and from other patches'.", "definition": "A binding energy is the energy that takes one electron out of that atom's core shell, with the other electrons relaxed and the nuclei held, as in the main line of an X-ray photoelectron spectrum (XPS). It counts from the clean face's vacuum level, with the substrate's own lines held where they are on the clean face, as spectra are aligned in practice. A measured spectrum counts from the sample's Fermi level, and so lies several eV lower, so it's the distances between the lines here, the substrate's included, that compare with one. A shift is this line less the other, so that a positive one is a higher binding energy. Its initial-state part is the change in the depth of the shell's Kohn–Sham level without a hole, and its final-state part is the rest, which is negative where the hole is better screened. Satellites, multiplets and vibrations are left out.", "method": "Plane-wave PAW DFT in VASP 6.6.1, in r²SCAN, HSE06 and PBEsol, all on that one structure, with a cutoff of 450 eV, real-space projectors, Gaussian smearing of 0.05 eV, the Γ point, and the Coulomb kernel cut off across the vacuum. The PAW files are Al_GW, O and H. Each energy is the difference of two self-consistent total energies, with and without the hole (ΔSCF). The hole is spherical and has no spin, and the rest of the core is frozen. The runs have no spin. The electron leaves the slab. Our own classical correction turns the thin slab, with a hole in every cell, into a thick solid with one hole. It treats the hole as a charge in a layered dielectric (after Komsa and Pasquarello, Phys. Rev. Lett. 110, 095505, 2013), whose permittivity is the slab's own answer to a field in r²SCAN. With a hole the bands' fillings are held, with few or no empty bands, so VASP's warnings of too few bands and of their order are expected. The energy is minimised until a step gains under 3 meV, or for at most 16 steps (twice, if those still gain over 30), in PBEsol from the ground state's orbitals, and then in each other functional from the last one's. That aims at the state which grows out of the ground state, though where the hole pulls an empty level down, electrons can drift into it. Charges are Bader's, from critic2, and count the hole's own. They're only a rough guide to a shift, since a hole makes its atom's basin swell, and the border between two atoms of one element moves easily. So a species' gain of Bader electrons overstates what the hole draws from the slab, most of all where its atom is bonded to the surface. A bond here is a distance within about 0.4 Å of the sum of two covalent radii.", "scale": "The calculation gives only differences, so each functional is made to match one measured line of each element, which no shift depends on: O 1s at 539.9 eV in H2O gas (as given by Ozaki et al., 2016); Al 2p3/2 at 72.7 eV from the Fermi level in aluminium (as given by Preobrajenski et al., 2021), with HSE06 made to match r²SCAN on AlCl3 gas instead. ", "known_errors": "Our lab check was on OH, water and small molecules on oxides, half of them on TiO₂. r²SCAN missed 14 measured shifts between two lines of one element in one sample by 0.30 eV on average, or 11% of their mean size (HSE06 by 0.31 eV and PBEsol by 0.29 eV), and by 1.1 at most, and had the right sign in 14 of the 14 of 0.2 eV or more. It missed 4 distances between lines of unlike elements by 0.34 eV on average, or 0.16% (HSE06 by 0.26 eV and PBEsol by 0.53 eV), and by 0.5 at most. That met our own marks. The scale of Al is set in a metallic crystal, and carries over to other materials less well. On such scales r²SCAN's binding energies of gases were off from measurements by -0.1 to +0.1 eV for Sn, -1.2 to -0.3 eV for Ti, -1.1 to -0.3 eV for Cr, +0.3 to +0.4 eV for Fe and +0.2 to +0.9 eV for Co (at most 0.3%), and no other element was tested. A distance between such a line and another element's has that error too, and shifts between like compounds should be surer. On the molecules by which we chose the PAW files, r²SCAN's shifts differed on average from those of all-electron PySCF, whose whole core relaxes, by 0.03 eV for O (2%; 8 molecules; 0.05 eV in the final-state part alone) and 0.15 eV for Al (6%; 6 molecules; 0.09 eV in the final-state part alone). In tests on a few insulators and semiconductors, a line moved by 0.03 eV on average and 0.16 at most with the holes twice as far apart, at the same coverage (21 holes, in PBEsol); by 0.03 eV on average and 0.10 at most with a thicker slab (9 holes, in PBEsol); by 0.01 eV on average and 0.08 at most with a finer k-mesh (15 holes, in PBEsol); by 0.03 eV on average and 0.13 at most with a cutoff of 600 eV and exact projectors (9 holes, in r²SCAN). Between our thin slabs of one compound, the distance of the substrate's own lines from each other varies by up to about 0.4 eV (0.7 in SrTiO₃). No shift of a surface species from a free molecule was checked against measurements, and such a one also has the error of the face's vacuum level. The lines are for this coverage, and include the field of the species in the other cells. In three PBEsol tests outside metals, a quarter of the coverage moved a line by 0.14 to 0.37 eV, or 14 to 27% of the species' change to the vacuum level. A line also depends on its structure: bonds 0.02 Å shorter moved one molecule's Hf 4f by 0.22 eV.", "substrate": {"about": "Its own lines are of a hole on one atom near the clean slab's middle, which is only 4 Å under its outermost atoms, moved by their initial-state shifts to the mean of that element's atoms there.", "binding_energy_eV": {"Al 2p3/2": {"r²SCAN": 80.01, "HSE06": 79.96, "PBEsol": 79.77}, "O 1s": {"r²SCAN": 536.87, "HSE06": 536.83, "PBEsol": 536.89}}, "standard_deviation_of_those_atoms'_levels_in_r²SCAN_eV": {"Al": 0.31, "O": 0.49}, "electronic_permittivity_in_the_slab's_middle_in_r²SCAN": 2.8, "change_of_the_vacuum_level_from_the_clean_face's_in_r²SCAN_eV": -0.29}, "lines": [{"line": "O 1s", "atom": "O1", "which_is": "O in H2O, bonded to 2 H, and to Al of the surface", "atoms_like_it_with_itself": 1, "bond_lengths_ang": {"H": [0.97, 0.98], "surface Al": [1.99]}, "hydrogen_bonds": ["donated to O, 2.08 Å from the H"], "height_over_the_clean_face's_outermost_heavy_atom_ang": -0.5, "binding_energy_eV": {"r²SCAN": 540.05, "HSE06": 540.03, "PBEsol": 539.89}, "shifts": [{"from": "the substrate's own line", "eV": {"r²SCAN": 3.17, "HSE06": 3.21, "PBEsol": 3.0}, "initial-state_part_in_r²SCAN_eV": 1.97, "final-state_part_in_r²SCAN_eV": 1.2}, {"from": "free H2O's O bonded to 2 H", "eV": {"r²SCAN": 0.15, "HSE06": 0.13, "PBEsol": -0.01}, "initial-state_part_in_r²SCAN_eV": 2.04, "final-state_part_in_r²SCAN_eV": -1.89}], "in_r²SCAN": {"bader_charge_without_and_with_the_hole_e": [-1.42, -0.91], "species'_gain_of_bader_electrons_with_the_hole": 0.18, "correction_for_the_hole's_images_already_included_eV": 2.64}}, {"line": "Al 2p3/2", "atom": "Al2", "which_is": "surface Al bonded to 4 O, and to O of the species", "atoms_like_it_with_itself": 1, "bond_lengths_ang": {"O": [1.79, 1.81, 1.82, 1.9], "species O": [1.99]}, "height_over_the_clean_face's_outermost_heavy_atom_ang": -2.4, "binding_energy_eV": {"r²SCAN": 80.39, "HSE06": 80.35, "PBEsol": 80.12}, "shifts": [{"from": "the substrate's own line", "eV": {"r²SCAN": 0.37, "HSE06": 0.38, "PBEsol": 0.35}, "initial-state_part_in_r²SCAN_eV": 0.21, "final-state_part_in_r²SCAN_eV": 0.16}], "in_r²SCAN": {"bader_charge_without_and_with_the_hole_e": [2.51, 2.96], "correction_for_the_hole's_images_already_included_eV": 2.47}}], "agreement_of_the_functionals": {"shifts_whose_sign_they_agree_on": 2, "shifts_whose_sign_they_disagree_on": 0, "other_shifts_within_0.1_eV_of_zero_in_one_or_more": 1, "their_mean_span": "0.13 eV, or 11% of the shifts' mean size"}, "clean_face's_top_atoms'_binding_energies_in_r²SCAN_eV": ["O bonded to 3 Al, 0.7 Å deep: 536.45", "O bonded to 3 Al, 1.3 Å deep: 537.56", "Al bonded to 4 O, 1.8 Å deep: 80.06", "O bonded to 2 Al, 1.2 Å deep: 535.84", "O bonded to 2 Al, 0.9 Å deep: 536.95", "Al bonded to 5 O, 0.9 Å deep: 79.80", "Al bonded to 5 O, 2.2 Å deep: 80.39", "Al bonded to 3 O, 0.5 Å deep: 79.98"], "structure": {"about": "In Å, with z along the outward normal. The atoms with lines are numbered, and the rest of the species and the slab's nearest atoms follow.", "cell_ang": [[10.363, 0.0, 0.0], [-0.074, 10.699, 0.0], [0.0, 0.0, 21.0]], "atoms": ["O1 0.00 0.00 0.00", "Al2 -0.65 0.13 -1.88", "H 0.66 -0.72 0.08", "H 0.42 0.84 0.26", "O -1.31 1.74 -1.47", "O -0.39 -1.65 -2.05", "O 1.07 0.27 -2.46", "O -1.84 0.12 -3.35", "O 2.21 -1.96 -0.55", "O 1.55 2.57 -0.75", "O -2.96 -0.20 -0.45", "Al 1.30 -1.54 -2.94", "Al 2.20 1.41 -1.83", "Al -2.92 1.46 -0.76", "Al 1.51 -3.54 -0.83", "O 0.01 -3.74 -0.01", "Al -1.06 -0.61 -4.85", "Al -1.49 -2.85 -2.69", "Al 3.55 -1.16 -1.26", "Al -3.51 0.63 -3.60", "O 0.72 -1.26 -4.64", "Al -3.78 -1.25 -1.47", "O 3.69 0.61 -1.09", "Al -1.77 3.46 -1.73", "O -1.61 -2.29 -4.34"]}, "run_times": ["the ground state of a slab in VASP, in PBEsol and then r²SCAN and then HSE06, with its answer to a field (102 atoms): 628 s on 16 vCPUs (AMD EPYC).", "a core hole of a slab in VASP, in PBEsol and then r²SCAN and then HSE06, 2 runs (102 atoms): 361 to 444 s each on 16 vCPUs (AMD EPYC)."]}